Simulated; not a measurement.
{"material": "4 layers of WSe₂, stacked as AbA BcB CaC AbA, in a vertical field", "series": ["4 layers of WSe₂, stacked as AbA BcB CaC AbA: the vertical field changes"], "method": "Plane-wave PAW DFT in VASP, for free-standing layers, in r²SCAN+rVV10, rev-vdW-DF2 and LDA at 380 eV and 12×12 k-points. Each method's structures were relaxed with no field or carriers, and their atoms are held, so only the electrons respond. A uniform field is applied across the layers, with a dipole correction. The stated field is the one in the vacuum, which is D/ε₀, and is positive upward. HSE06 gives single points on the r²SCAN+rVV10 structures, at 350 eV and 6×6 k-points. Levels are generalised Kohn–Sham ones, on the mesh and the lines of symmetry, or for HSE06 on its mesh and at the main method's edges and valleys. There is no spin or spin–orbit coupling. Each layer's type of structure is assumed, and it may never have been made in that form. The FFT grids are set by hand, so that compared runs share them, and VASP warns wherever one is under its accurate size.", "definitions": "A stacking's letters are its planes' sites from the bottom, with capitals for the anions and a space between layers. The potential's step is the electrostatic potential in the vacuum above less that below, and so is positive where the dipole points up. Here the applied field's own drop is taken out, so the step has the layers' own dipole and the induced one. The screened thickness is the step's slope against the field, which for a uniform slab is its thickness times 1 − 1/ε. A gap is null where it wasn't calculated, or where the vacuum's own levels come near the conduction edge. Each list runs over the stated points.", "known_errors": ["The response to a field wasn't checked against measurements. With no field, r²SCAN+rVV10's steps are 10% off measured ones in bilayers and 20% in thicker stacks, for BN and dichalcogenides. It puts MoS₂'s above those of WS₂, MoSe₂ and WSe₂, where the one study of all four puts it lowest.", "With the atoms held, the lattice's own response is missing.", "Band edges and gaps weren't checked against measurements. These methods' gaps, HSE06's included, are usually under a free layer's quasiparticle gap."], "fields_V_per_nm": [-2, -1, -0.4, 0, 0.4, 1, 2], "stack": {"potential's_step_mV": {"r²SCAN+rVV10": [-4607.8, -2363.2, -1031.5, -143.6, 744.2, 2075.8, 4295.7], "rev-vdW-DF2": [-4706.0, -2428.8, -1067.9, -160.5, 746.9, 2107.8, 4376.9], "LDA": [-4698.5, -2448.4, -1098.4, -198.3, 701.8, 2051.7, 4302.2], "HSE06": [-4539.5, null, null, -135.1, null, null, 4269.0]}, "screened_thickness_A": {"r²SCAN+rVV10": 22.26, "rev-vdW-DF2": 22.71, "LDA": 22.5, "HSE06": 22.02}, "gap_eV": {"r²SCAN+rVV10": [1.105, 1.277, 1.299, 1.281, 1.238, 1.132, 0.878], "rev-vdW-DF2": [1.007, 1.095, 1.101, 1.081, 1.044, 0.965, 0.795], "LDA": [0.975, 1.028, 1.02, 0.997, 0.963, 0.895, 0.752], "HSE06": [1.453, null, null, 1.679, null, null, 1.234]}}, "r²SCAN+rVV10_structure_of_the_stack": {"cell_A": [[2.8606, -1.6516, 0.0], [2.8606, 1.6516, 0.0], [0.0, 0.0, 37.0]], "fractional_positions": {"Se": "0.0000 0.0000 0.1868; 0.0000 0.0000 0.2769; 0.3333 0.3333 0.3656; 0.3333 0.3333 0.4558; 0.6667 0.6667 0.5443; 0.6667 0.6667 0.6344; 0.0000 0.0000 0.7231; 0.0000 0.0000 0.8132", "W": "0.3333 0.3333 0.2319; 0.6667 0.6667 0.4107; 0.0000 0.0000 0.5893; 0.3333 0.3333 0.7681"}}, "run_times": ["r²SCAN+rVV10 relaxation in VASP, 2 runs (3 atoms): 64 to 112 s each on 8 vCPUs (AMD EPYC).", "r²SCAN+rVV10 relaxation in VASP (12 atoms): 466 s on 16 vCPUs (Intel Xeon).", "r²SCAN+rVV10 single point and bands in a field in VASP, 6 runs (12 atoms): 196 to 1,230 s each on 32 vCPUs (AMD EPYC, Intel Xeon).", "r²SCAN+rVV10 single point and bands in VASP (12 atoms): 163 s on 32 vCPUs (Intel Xeon).", "rev-vdW-DF2 relaxation in VASP, 2 runs (3 to 12 atoms): 74 to 384 s each on 8 vCPUs (AMD EPYC).", "rev-vdW-DF2 single point and bands in a field in VASP, 6 runs (12 atoms): 185 to 815 s each on 16 vCPUs (AMD EPYC, Intel Xeon).", "rev-vdW-DF2 single point and bands in VASP (12 atoms): 158 s on 16 vCPUs (AMD EPYC).", "LDA relaxation in VASP, 2 runs (3 to 12 atoms): 29 to 378 s each on 8 vCPUs (AMD EPYC).", "LDA single point and bands in a field in VASP, 6 runs (12 atoms): 185 to 586 s each on 16 vCPUs (AMD EPYC).", "LDA single point and bands in VASP (12 atoms): 134 s on 16 vCPUs (AMD EPYC).", "HSE06-D3(BJ) single point in VASP, 3 runs (12 atoms): 1,493 to 3,053 s each on 32 vCPUs (AMD EPYC)."]}